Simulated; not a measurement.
{"formula": "SrAgAuSn2", "space_group": "I-4m2", "property": "electric field gradients and quadrupole couplings", "method": {"name": "r²SCAN", "program": "dft", "known_error": "These runs use's own PAW data, which differ from the ground state's."}, "notes": ["The gradients are for atoms at rest. Vzz is the tensor's principal value of largest size. A coupling is the size of eQVzz/h, for the isotope's tabulated quadrupole moment Q (Stone, IAEA, INDC(NDS)-0833, 2021).", "Spin–orbit coupling is left out, which can move the gradients at and beside Au and Sn. In our tests it moved some heavy elements' by next to nothing, and Bi's in Bi₂Se₃ by over half."], "caution": "Some of these results are doubtful; see the notes after them.", "structure": {"cell": {"a": 4.73, "c": 11.407}, "sites": [["Sr", "2a", 0, 0, 0], ["Ag", "2c", 0, 0.5, 0.25], ["Au", "2d", 0, 0.5, 0.75], ["Sn", "4e", 0, 0, 0.3757]], "relaxed_in": "r²SCAN", "starting_structure": "a calculated one from the Alexandria database"}, "values": {"sites": {"Sr": {"Vzz_1e21_V_per_m2": 0.49, "asymmetry": 0.0, "isotope": "87Sr", "quadrupole_coupling_size_MHz": 3.65, "highest_NQR_line_MHz": 0.608}, "Ag": {"Vzz_1e21_V_per_m2": -1.87, "asymmetry": 0.0}, "Au": {"Vzz_1e21_V_per_m2": -2.76, "asymmetry": 0.0, "Vzz_axis": "along c", "isotope": "197Au", "quadrupole_coupling_size_MHz": 36.5, "highest_NQR_line_MHz": 18.2}, "Sn": {"Vzz_1e21_V_per_m2": 7.61, "asymmetry": 0.58}}}, "ground_state": {"method": "r²SCAN", "program": "dft", "energy_above_hull_meV_per_atom": 21, "magnetic_order": "none"}, "notes_on_the_results": {"notes": ["By Löwdin's projections in the DFT code, Au's d orbitals hold 9.67 electrons, and dxy + dx²−y² − (dxz + dyz)/2 − dz² is +0.01, with z along the axis of Vzz. These counts move charge from anions to cations, so they compare only between sites with like neighbours, and to about 0.03 electron. A positive imbalance makes Vzz more positive, but uneven p orbitals, which aren't counted, often outweigh it.", "The gradient at Au is less sure than the known error says. Those of linear gold(I) were 11 to 38% too small, and those of square-planar gold(III) up to 1.9 mm/s off, most of all where the measured one is near zero.", "At Sr, Ag and Sn, a coarser mesh of k-points may change the gradient by up to a quarter, or by 0.04 × 10²¹ V/m² where it is small."]}, "run_times": {"this_property": ["r²SCAN single point with electric field gradients (5 atoms, 3,200 k-points): 96 s on 4 vCPUs (Intel Xeon).", "r²SCAN single point with electric field gradients on a coarser k-mesh as a check (5 atoms, 1,600 k-points): 42 s on 4 vCPUs (Intel Xeon).", "r²SCAN single point (5 atoms, 864 k-points): 26 s on 4 vCPUs (AMD EPYC).", "Together these used 11 vCPU-minutes."]}}